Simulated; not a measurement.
{"formula": "CsAgAu2Se2", "space_group": "C2/m", "property": "relaxed structure and formation energy", "method": {"name": "r²SCAN+rVV10", "program": "our DFT code"}, "notes": ["A learned potential took the relaxation's first steps, and DFT finished it. No distortion of lower symmetry was looked for, except any that an order of spins or orbitals brings, so the crystal may be unstable against one.", "The values with spin–orbit coupling rest on a further run, with no atom moved. All the others leave it out. In our tests on six compounds, our DFT code and VASP differed by 0.01 eV per atom on average in the coupling's effect on the formation energy.", "The hull is built from a list of measured and predicted phases of these elements, in the same method. Most of those were relaxed by a learned potential and then loosely by DFT, which in a few left the potential's cell as it was.", "In our tests the cohesive energies of 22 transition metals missed by 0.4 eV per atom on average, and a compound carries its elements' errors in proportion.", "The formation energy is relative to bcc Cs, fcc Ag, fcc Au and trigonal Se.", "Our list of phases has no other structure of this formula, so none was compared.", "r²SCAN+rVV10 puts Cu's and Ag's filled d levels too high, so such a compound's gap is typically 0.6 to 1.1 eV too narrow, and can close.", "With spin–orbit coupling a gap in r²SCAN+rVV10 is usually too narrow, so it needn't be nearer the real one than the gap without."], "structure": {"cell": {"a": 10.28, "b": 6.399, "c": 5.425, "beta": 93.93}, "sites": [["Cs", "2a", 0, 0, 0], ["Ag", "2d", 0, 0.5, 0.5], ["Au", "4f", 0.25, 0.25, 0.5], ["Se", "4i", 0.3309, 0, 0.8157]], "relaxed_in": "r²SCAN+rVV10", "before_relaxation": {"source": "a guess, made by putting other elements into another crystal's structure, and relaxing or resizing it with learned potentials", "space_group": "C2/m", "cell": {"a": 10.216, "b": 6.492, "c": 5.743, "beta": 94.61}, "sites": [["Cs", "2a", 0, 0, 0], ["Ag", "2d", 0, 0.5, 0.5], ["Au", "4f", 0.25, 0.25, 0.5], ["Se", "4i", 0.3302, 0, 0.7992]]}}, "values": {"formation_energy_eV_per_atom": -0.493, "energy_above_hull_meV_per_atom": 10, "cohesive_energy_eV_per_atom": 3.32, "band_gap_eV": 1.67, "gap_is_direct": false, "least_direct_gap_eV": 1.89, "density_g_per_cm3": 7.39, "volume_Å3_per_atom": 29.67, "magnetic_order": "none", "formation_energy_with_spin_orbit_eV_per_atom": -0.479, "band_gap_with_spin_orbit_eV": 1.55, "least_direct_gap_with_spin_orbit_eV": 1.77, "dimensions_of_bonding": 3, "is_polar": false, "nearest_neighbours_Å": {"Au–Se": 2.45, "Ag–Se": 2.52, "Cs–Se": 3.61}, "neighbours": {"Cs": "6 Se (2 at 3.61 and 4 at 3.74 Å)", "Ag": "2 Se at 2.52 Å (180° apart) and 4 Au at 3.03 Å", "Au": "2 Se at 2.45 Å (180° apart) and 2 Ag at 3.03 Å", "Se": "2 Au at 2.45 Å, 1 Ag at 2.52 Å and 3 Cs (1 at 3.61 and 2 at 3.74 Å)"}, "shortest_distances_of_other_pairs_Å": {"Au–Au": 3.2, "Cs–Au": 3.95}, "lowest_mixture_of_other_formulas": [{"formula": "CsAuSe2", "space_group": "P4/mbm", "share_of_atoms": 0.533, "formation_energy_eV_per_atom": -0.714, "structure_is_by_analogy": true}, {"formula": "AgAu3", "space_group": "Pm-3m", "share_of_atoms": 0.267, "formation_energy_eV_per_atom": -0.059, "structure_is_from": "the Materials Project"}, {"formula": "CsAg3Se2", "space_group": "C2/m", "share_of_atoms": 0.2, "formation_energy_eV_per_atom": -0.534, "structure_is_from": "the Materials Project"}], "energy_above_that_mixture_meV_per_atom": 10}, "notes_on_the_results": {"notes": ["The relaxed crystal is itself among the listed phases, one built by analogy with a form of CsAgAu₂S₂.", "No moments survive from a start with parallel spins.", "The band gap is indirect, from the zone-boundary point k = (0, 0, 0.5) to the zone-boundary point k = (1, 0, 0). The least direct gap lies at the zone-boundary point k = (0, 0, 0.5). Here k is in the reciprocal axes of the conventional cell."], "on_the_method": {"known_error": "On compounds with a large volume per atom in our tests, it missed measured formation enthalpies by 0.06 eV per atom and volumes by 1.7% on average. Its competing phases and elements may have used any of our builds. Put on one zero, their energies agreed within 0.13 meV per atom in nine of ten, but about one magnetic run in fifty ended in another state."}}, "run_times": {"relaxation_and_ground_state": ["The learned potential PET-MAD, first guess at the structure, which DFT may not use (6 atoms): 14 s on 4 vCPUs (Intel Xeon).", "Our DFT code, r²SCAN+rVV10 single point, 3 runs (6 atoms): from 6 s (30 k-points) to 20 s (216 k-points) on 4 vCPUs (Intel Xeon), summing to 36 s.", "Our DFT code, r²SCAN+rVV10 relaxation (6 atoms, 50 k-points, 6 steps): 18 s on 4 vCPUs (Intel Xeon).", "Our DFT code, r²SCAN+rVV10 single point with band energies, 2 runs (6 atoms, 50 k-points): 15 s (bands at 20 k-points) and 24 s (bands at 102 k-points) on 4 vCPUs (Intel Xeon).", "Our DFT code, r²SCAN+rVV10+SOC single point with band energies (6 atoms, 30 k-points, bands at 11 k-points): 15 s on 4 vCPUs (Intel Xeon).", "Our DFT code, r²SCAN+rVV10+SOC single point with band energies (6 atoms, 30 k-points, with a search for the band edges over many further k-points): 21 s on 16 vCPUs (Intel Xeon).", "Together these used 14 vCPU-minutes."]}}